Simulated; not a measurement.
{"formula": "Co3SnTe5", "space_group": "P2/m", "property": "band gap", "method": {"name": "HSE06, without phonons or spin–orbit coupling", "program": "dft", "known_error": "In our tests HSE06 left no gap in two magnets that are measured to have one of about 1 eV or more."}, "notes": ["The calculation keeps the crystal's symmetry, so it could miss a gap that needs orbitals or charges to order, or atoms to pair.", "The remaining notes are on the crystal's structure and ground state.", "r²SCAN can give a metal moments that are too large, or that the real one lacks, and can choose the wrong order.", "r²SCAN puts the magnetic metals Cr, Fe and Co too low in energy beside many of their compounds, so this crystal's energy above the hull may be too high."], "caution": "Some of these results are doubtful; see the notes after them.", "values": {"band_gap_eV": 0.0}, "structure": {"cell": {"a": 6.268, "b": 3.879, "c": 15.941, "beta": 90.81}, "sites": [["Co", "1a", 0, 0, 0], ["Co", "1h", 0.5, 0.5, 0.5], ["Co", "2m", 0.0084, 0, 0.6648], ["Co", "2n", 0.4953, 0.5, 0.838], ["Sn", "2m", 0.3555, 0, 0.2575], ["Te", "2m", 0.3639, 0, 0.9257], ["Te", "2m", 0.3703, 0, 0.5938], ["Te", "2n", 0.1365, 0.5, 0.424], ["Te", "2n", 0.1421, 0.5, 0.0962], ["Te", "2n", 0.1454, 0.5, 0.7578]], "relaxed_in": "r²SCAN", "starting_structure": "a guess, made by putting other elements into another crystal's structure, and relaxing or resizing it with learned potentials"}, "ground_state": {"method": "r²SCAN", "program": "dft", "energy_above_hull_meV_per_atom": 22, "band_gap_eV": 0.0, "band_gap_with_spin_orbit_eV": 0.0, "magnetic_order": "ferromagnetic"}, "notes_on_the_results": {"notes": ["Neither spin has a gap at the Fermi level in HSE06.", "The moments change markedly in HSE06: one on Co is 1.04 μB, against 0.14 μB in r²SCAN."]}, "run_times": {"this_property": ["HSE06 single point with band energies, 2 runs (18 atoms, 70 k-points, bands at 14 k-points, spin-polarised): 1.9 to 2.1 min each on 32 vCPUs (AMD EPYC).", "PBEsol+U single point, 6 runs (18 atoms, 8 k-points, spin-polarised): 15 to 25 s each on 4 vCPUs (AMD EPYC), summing to 1.9 min.", "PBEsol+U search for the lowest filling of the orbitals (18 atoms, 8 k-points, spin-polarised, light settings): 2.0 min on 4 vCPUs (AMD EPYC).", "Together these used 2.4 vCPU-hours."]}}